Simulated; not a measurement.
{"material": "amorphous SiO₂/largely crystalline HfO₂ with an oxide layer of 50% Ge and 50% Zr", "family": "dipole layers between amorphous silica and largely crystalline hafnia", "design": {"dopant": "Ge", "codopant": "Zr", "share": 50}, "added_cations_1e14_per_cm2": {"Ge": 3.63, "Zr": 3.63}, "method": "Learned potentials made this structure. NEP89 quenched the two films, and PET-MAD relaxed them, and then, with every mass set to 25 u, melted the middle of the stack at 5000 K, held it at 3200 K for 4.5 ps, cooled it to 1400 K in 9 ps and then to 100 K, and relaxed it. r²SCAN at 500 eV (PAW, Γ point, dipole correction) then relaxed it for up to 12 steps, towards 0.12 eV/Å. Atoms tagged 0 stayed where the potentials put them, and those tagged 2 moved as one body. The undoped stacks' and crystalline oxides' values were calculated beforehand in the DFT code, with the same PAW files. A threshold shift is the vacuum step of a blank, which is the same stack with a layer of HfO₂, less this stack's.", "check_against_measurements": "This method missed its check: for six elements, differences between mean shifts were 0.32 V off, where 0.25 was allowed and predicting no change gives 0.44. That supports a large change's direction, and not its size. The other quantities are unchecked. No measured shift was compared for Ge. No measured shift was compared for Zr.", "limits": "There is no silicon channel, gate metal or fixed charge, and the layer was put at the interface by hand. The potentials have no explicit long-range electrostatics. PET-MAD's energies favour large dipoles more than r²SCAN's do, so it probably exaggerates differences between layers. The slab's free faces can set its gap. The melt's height is fixed by an assumed volume for each oxide, which the added thickness mostly repeats.", "note": "This is one small glass. Its step scatters from glass to glass by 0.6 to 1.2 V, depending on the layer, so only the mean of many is a prediction. A state's shares are as the DFT code divides it among the atoms, and another division would give other shares.", "zero_of_the_shifts": "The blank only adds HfO₂ to HfO₂, which should shift nothing, yet its vacuum step lies 0.26 ± 0.05 V from that of the stack with no layer, for an unknown cause. So the zero of these shifts is unsure by about that much, and those from the blank were mostly more negative than the measured ones. This layer's mean shift is negative from the blank and positive from the stack with no layer, so the calculation doesn't show which way it moves a threshold.", "threshold_shift_of_all_cells_V": {"mean": -0.046, "standard_error": 0.062, "cells": 127, "mean_from_the_stack_with_no_layer": 0.218}, "r2SCAN": {"vacuum_step_hafnia_less_silica_eV": -0.898, "slab_gap_eV": 3.656, "highest_filled_state_shares": {"Si": 0.0, "O": 0.96, "Hf": 0.04, "Ge": 0.0, "Zr": 0.0}, "lowest_empty_state_shares": {"Si": 0.02, "O": 0.32, "Hf": 0.14, "Ge": 0.02, "Zr": 0.51}, "threshold_shift_V": -0.575, "largest_force_left_eV_per_angstrom": 0.288, "dopants": {"Ge": {"effective_coordination_number": 4.14, "oxygen_bond_angstrom": 1.773, "share_of_its_oxygens_on_Si": 0.12, "share_of_its_oxygens_on_Hf": 0.62}, "Zr": {"effective_coordination_number": 4.66, "oxygen_bond_angstrom": 2.075, "share_of_its_oxygens_on_Si": 0.5, "share_of_its_oxygens_on_Hf": 0.5}}, "Si_O_Si_bridges": 41, "oxygens_on_one_Si": 14, "O_O_bonds": 0}, "structure_from_the_learned_potentials": {"cell_angstrom": [10.5, 10.5, 29.0], "elements": "Si Si O O O O O Si O O Si O O O Si O O O Si O O Si Si O O O O Si O O O O Si O Si O Si O Si O O O O O Si O Si Si Si O O Si Si O O O O O O Si O O O O O Si O Si Si O Si O O O O Hf O Hf Hf Hf O O O O O O Hf Hf Hf O O O Hf Hf Hf O O O O O Hf O O O O Hf Hf O O Hf O Hf O O O Hf Hf O O O Hf Hf O O Hf O Hf Hf O Hf O Hf O O O O O O O O O O O O Ge O O O Ge O O O Ge O O O O Ge Zr O Zr Zr O O O O O Zr", "tags": "000111010100000011001001000110110001111011011111100000000101101100010110222122122112112112122112112122221111222212121212121111222122111111112222111111111111111111111111", "positions_angstrom": [[7.484, 8.54, 6.107], [7.099, 0.85, 6.096], [1.597, 6.34, 5.765], [1.602, 7.951, 12.365], [5.344, 4.712, 12.16], [8.059, 9.593, 11.203], [4.735, 9.194, 8.774], [0.59, 7.062, 11.452], [6.748, 2.186, 5.229], [0.157, 10.244, 11.545], [2.865, 2.581, 6.232], [6.34, 3.605, 7.34], [8.898, 7.745, 6.154], [1.711, 3.65, 5.795], [1.023, 4.974, 6.406], [5.766, 0.5, 6.995], [4.408, 2.734, 14.04], [9.745, 1.098, 13.73], [5.43, 6.338, 5.871], [4.28, 2.982, 5.592], [6.085, 2.65, 10.769], [6.027, 9.98, 8.246], [9.657, 0.68, 7.926], [9.696, 2.52, 11.368], [5.428, 6.012, 7.486], [2.886, 7.628, 7.722], [1.308, 4.886, 8.008], [5.398, 4.121, 10.668], [1.389, 6.314, 10.264], [9.919, 5.189, 6.215], [6.407, 0.396, 9.525], [2.269, 1.181, 14.241], [6.574, 5.019, 8.123], [10.076, 2.051, 8.72], [5.82, 3.424, 5.799], [1.598, 2.804, 10.119], [5.427, 1.193, 10.545], [6.096, 1.76, 17.964], [0.647, 4.858, 13.543], [6.456, 7.503, 5.441], [3.903, 1.39, 9.978], [10.044, 4.539, 9.737], [7.07, 8.876, 7.655], [4.271, 7.855, 12.074], [5.346, 2.308, 16.674], [6.396, 4.966, 9.708], [9.303, 2.485, 12.94], [2.939, 8.689, 11.718], [9.587, 9.5, 10.604], [3.097, 2.569, 7.832], [2.08, 8.963, 5.636], [1.762, 10.338, 6.466], [2.645, 7.499, 6.117], [8.332, 1.097, 7.116], [2.472, 10.2, 7.91], [7.482, 9.965, 5.295], [10.321, 6.966, 8.165], [2.628, 8.78, 10.152], [4.007, 6.961, 5.428], [0.474, 5.726, 9.073], [2.86, 10.087, 12.517], [2.395, 1.121, 5.711], [9.518, 10.028, 9.075], [3.944, 3.99, 9.949], [0.201, 0.15, 6.795], [9.241, 6.435, 7.044], [7.943, 5.784, 7.735], [10.477, 2.969, 9.986], [3.154, 8.936, 8.644], [9.93, 7.895, 10.725], [3.082, 2.699, 9.443], [5.884, 4.93, 5.143], [5.608, 4.188, 21.84], [5.61, 7.688, 21.834], [8.135, 0.694, 22.035], [0.742, 4.307, 19.708], [8.132, 7.693, 22.032], [4.351, 0.688, 23.418], [0.088, 9.517, 16.917], [9.601, 4.19, 23.43], [2.881, 7.685, 22.025], [10.077, 3.672, 13.708], [1.248, 2.562, 16.707], [0.36, 0.701, 21.836], [8.986, 6.995, 16.204], [1.596, 6.079, 20.136], [4.352, 4.186, 23.423], [7.986, 4.213, 19.684], [1.308, 6.155, 16.611], [5.641, 2.44, 23.798], [0.691, 7.757, 17.868], [0.357, 4.188, 21.847], [9.601, 7.691, 23.419], [4.593, 5.817, 16.396], [2.361, 1.344, 18.221], [3.202, 2.434, 23.852], [1.471, 8.978, 20.081], [0.18, 0.742, 18.03], [0.393, 9.443, 23.781], [3.128, 6.975, 17.272], [1.769, 9.439, 22.314], [0.359, 7.687, 21.836], [2.885, 0.691, 22.027], [3.202, 9.436, 23.839], [5.407, 3.936, 16.384], [10.351, 7.426, 19.825], [5.811, 0.846, 19.723], [3.899, 0.65, 19.284], [8.451, 5.946, 23.851], [9.604, 0.692, 23.421], [5.612, 0.698, 21.838], [1.765, 2.438, 22.326], [7.852, 4.66, 17.801], [5.641, 9.439, 23.785], [6.183, 6.829, 17.503], [7.017, 5.941, 22.323], [2.809, 8.508, 18.695], [8.133, 4.191, 22.044], [2.82, 4.846, 16.05], [3.203, 5.941, 23.849], [6.532, 7.729, 19.515], [7.02, 9.443, 22.322], [0.609, 4.907, 17.795], [6.861, 5.856, 20.187], [8.009, 0.987, 15.178], [1.848, 2.615, 19.77], [4.35, 7.686, 23.413], [1.765, 5.935, 22.326], [8.454, 9.442, 23.85], [2.683, 3.007, 15.039], [0.392, 5.943, 23.797], [7.017, 2.442, 22.328], [8.579, 7.921, 19.074], [9.546, 5.529, 20.026], [6.818, 9.659, 20.136], [0.008, 5.879, 12.415], [9.653, 3.064, 18.997], [0.812, 9.262, 15.129], [6.984, 2.495, 20.24], [7.115, 10.335, 13.798], [8.453, 2.441, 23.857], [5.641, 5.94, 23.79], [0.393, 2.438, 23.8], [2.882, 4.187, 22.041], [10.109, 2.34, 17.433], [8.863, 2.456, 16.271], [7.115, 5.574, 15.236], [4.656, 6.422, 14.552], [5.058, 7.861, 13.647], [2.241, 9.939, 17.447], [5.284, 0.499, 11.991], [3.718, 2.026, 16.741], [7.803, 9.117, 12.846], [0.33, 5.85, 14.818], [6.009, 1.428, 15.458], [9.271, 8.35, 13.441], [7.902, 5.196, 12.935], [7.68, 6.078, 16.878], [6.428, 4.196, 13.723], [7.74, 2.579, 13.469], [8.757, 6.51, 14.125], [4.407, 0.643, 13.728], [2.082, 4.224, 13.507], [6.792, 7.693, 13.279], [8.819, 10.094, 16.275], [4.616, 9.283, 14.528], [4.68, 8.339, 19.137], [0.934, 10.286, 13.441]]}, "structure_after_r2SCAN": {"cell_angstrom": [10.5, 10.5, 29.0], "elements": "Si Si O O O O O Si O O Si O O O Si O O O Si O O Si Si O O O O Si O O O O Si O Si O Si O Si O O O O O Si O Si Si Si O O Si Si O O O O O O Si O O O O O Si O Si Si O Si O O O O Hf O Hf Hf Hf O O O O O O Hf Hf Hf O O O Hf Hf Hf O O O O O Hf O O O O Hf Hf O O Hf O Hf O O O Hf Hf O O O Hf Hf O O Hf O Hf Hf O Hf O Hf O O O O O O O O O O O O Ge O O O Ge O O O Ge O O O O Ge Zr O Zr Zr O O O O O Zr", "tags": "000111010100000011001001000110110001111011011111100000000101101100010110222122122112112112122112112122221111222212121212121111222122111111112222111111111111111111111111", "positions_angstrom": [[7.484, 8.54, 6.107], [7.099, 0.85, 6.096], [1.597, 6.34, 5.765], [1.637, 7.969, 12.368], [5.54, 4.7, 12.199], [8.141, 9.75, 11.153], [4.735, 9.194, 8.774], [0.619, 7.099, 11.446], [6.748, 2.186, 5.229], [0.255, 10.324, 11.487], [2.865, 2.581, 6.232], [6.34, 3.605, 7.34], [8.898, 7.745, 6.154], [1.711, 3.65, 5.795], [1.023, 4.974, 6.406], [5.766, 0.5, 6.995], [4.365, 2.674, 14.005], [9.69, 1.136, 13.681], [5.43, 6.338, 5.871], [4.28, 2.982, 5.592], [6.105, 2.611, 10.768], [6.027, 9.98, 8.246], [9.657, 0.68, 7.926], [9.657, 2.558, 11.347], [5.428, 6.012, 7.486], [2.886, 7.628, 7.722], [1.308, 4.886, 8.008], [5.461, 4.095, 10.71], [1.388, 6.328, 10.256], [9.919, 5.189, 6.215], [6.414, 0.394, 9.512], [2.217, 1.223, 14.265], [6.574, 5.019, 8.123], [10.076, 2.051, 8.72], [5.82, 3.424, 5.799], [1.604, 2.825, 10.117], [5.423, 1.172, 10.535], [6.199, 2.031, 17.904], [0.641, 4.953, 13.577], [6.456, 7.503, 5.441], [3.907, 1.39, 9.957], [10.044, 4.547, 9.733], [7.07, 8.876, 7.655], [4.293, 7.882, 12.023], [5.426, 2.453, 16.579], [6.417, 4.945, 9.707], [9.297, 2.558, 12.932], [2.956, 8.729, 11.718], [9.663, 9.566, 10.588], [3.097, 2.569, 7.832], [2.08, 8.963, 5.636], [1.762, 10.338, 6.466], [2.645, 7.499, 6.117], [8.332, 1.097, 7.116], [2.472, 10.2, 7.91], [7.482, 9.965, 5.295], [10.321, 6.966, 8.165], [2.623, 8.809, 10.153], [4.007, 6.961, 5.428], [0.474, 5.729, 9.073], [2.857, 10.101, 12.56], [2.395, 1.121, 5.711], [9.567, 10.008, 9.037], [3.977, 3.976, 10.018], [0.201, 0.15, 6.795], [9.241, 6.435, 7.044], [7.943, 5.784, 7.735], [10.477, 2.977, 9.983], [3.154, 8.936, 8.644], [9.962, 7.958, 10.747], [3.098, 2.712, 9.452], [5.884, 4.93, 5.143], [5.705, 4.266, 21.77], [5.708, 7.766, 21.764], [8.233, 0.773, 21.965], [0.821, 4.339, 19.638], [8.23, 7.771, 21.962], [4.449, 0.766, 23.348], [-0.074, 9.418, 16.83], [9.698, 4.269, 23.36], [2.979, 7.763, 21.955], [10.221, 3.649, 13.661], [1.287, 2.631, 16.693], [0.458, 0.779, 21.766], [9.253, 7.53, 16.244], [1.646, 6.169, 20.084], [4.45, 4.264, 23.353], [8.061, 4.346, 19.558], [1.6, 6.2, 16.532], [5.739, 2.518, 23.728], [0.881, 7.76, 17.854], [0.454, 4.266, 21.777], [9.699, 7.769, 23.348], [4.903, 5.989, 16.33], [2.45, 1.431, 18.154], [3.299, 2.512, 23.782], [1.498, 9.07, 20.01], [0.13, 0.705, 17.896], [0.49, 9.521, 23.711], [3.371, 7.156, 17.092], [1.867, 9.517, 22.243], [0.456, 7.765, 21.766], [2.983, 0.769, 21.957], [3.3, 9.514, 23.769], [5.688, 4.022, 16.056], [10.491, 7.437, 19.776], [5.949, 0.986, 19.633], [4.053, 0.827, 19.175], [8.549, 6.024, 23.781], [9.702, 0.77, 23.351], [5.709, 0.776, 21.768], [1.863, 2.516, 22.256], [8.049, 5.033, 17.754], [5.738, 9.517, 23.715], [6.234, 7.105, 17.608], [7.115, 6.019, 22.253], [2.804, 8.598, 18.59], [8.23, 4.27, 21.974], [3.118, 4.923, 16.05], [3.3, 6.019, 23.779], [6.405, 7.828, 19.583], [7.117, 9.521, 22.252], [0.89, 5.02, 17.771], [6.94, 5.949, 20.148], [7.969, 1.085, 15.142], [1.902, 2.646, 19.746], [4.447, 7.764, 23.343], [1.862, 6.014, 22.256], [8.551, 9.52, 23.78], [2.704, 3.072, 15.0], [0.489, 6.021, 23.727], [7.115, 2.52, 22.258], [8.632, 7.756, 18.721], [9.645, 5.586, 19.991], [6.928, 9.731, 20.011], [0.036, 5.972, 12.449], [9.736, 3.166, 18.881], [0.832, 9.29, 15.14], [7.109, 2.587, 20.176], [7.066, 10.486, 13.717], [8.551, 2.519, 23.787], [5.738, 6.018, 23.72], [0.491, 2.516, 23.73], [2.979, 4.265, 21.97], [10.141, 2.322, 17.359], [8.883, 2.531, 16.216], [7.274, 6.152, 15.486], [4.912, 6.365, 14.395], [5.163, 7.893, 13.548], [2.332, 10.065, 17.404], [5.247, 0.432, 11.945], [3.796, 2.276, 16.744], [7.838, 9.304, 12.784], [0.314, 5.897, 14.892], [5.962, 1.385, 15.463], [9.334, 8.648, 13.456], [8.092, 5.367, 13.22], [7.99, 6.7, 17.226], [6.544, 4.468, 13.879], [7.765, 2.76, 13.51], [8.85, 6.835, 14.3], [4.428, 0.64, 13.72], [2.126, 4.424, 13.587], [6.885, 7.828, 13.117], [8.715, 10.173, 16.217], [4.677, 9.241, 14.51], [4.587, 8.376, 19.306], [0.897, 10.339, 13.446]]}, "run_times": ["melt and quench of 2 cells with the learned potential PET-MAD, 64 runs (168 atoms): 2,109 to 6,136 s each on 4 vCPUs (AMD EPYC, Intel Xeon).", "r²SCAN relaxation, 128 runs (168 atoms): 109 to 1,569 s each on 16 vCPUs (AMD EPYC, Intel Xeon).", "HSE06 single point, 4 runs (168 atoms): 424 to 1,477 s each on 16 vCPUs (AMD EPYC, Intel Xeon)."]}